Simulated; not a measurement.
{"defect": "interstitial H", "place": "4.2 Å into the amorphous Al₂O₃ from interface 1, the upper As-terminated (001) face of GaAs under Al₂O₃", "stack": "Al₂O₃ on As-terminated GaAs(001)", "series": ["interstitial H in a stack of Al₂O₃ on As-terminated GaAs(001), by its depth at interface 1, the upper As-terminated (001) face of GaAs under Al₂O₃"], "model": "The clean cell has 242 atoms and is 11.3 × 11.3 Å in the plane. It repeats 19 Å of GaAs and 12 Å of amorphous Al₂O₃, with no vacuum. The cell is a periodic stack of 19 Å of GaAs(001), at its own r²SCAN lattice in the plane, and 12 Å of amorphous Al₂O₃, of about 3.1 g/cm³. The channel's two faces have 12 As–Al and 4 As–H bonds, and 4 As–As between their own atoms. The film has just enough oxygen to close every shell. The learned potentials NEP89 and PET-MAD melted the film and cooled it over about 110 ps, with restraints that kept the faces' chosen bonds, the layers and a small dipole, and kept it from crystallising. It was chosen from several such quenches for a clean gap and a weak field in the channel, in r²SCAN. r²SCAN made and undid 24 defects in it, to let it settle, and relaxed its atoms and its period. A real interface has many local structures, and this is only one model. Its faces' As was allowed to bond to the film's metal but not to O, which sets a large dipole. Eight As atoms there are threefold. In HSE06 the film's bands, and probably its defects' levels with them, lie 1.0 eV lower against the channel than on a cation-terminated (001) face, and the barrier for electrons is 0.4 eV in place of 1.4. Measured barriers are nearer the latter.", "method": "Plane-wave PAW DFT in our DFT code, with waves that fade out about a cutoff of 510 eV and end at 561, the one k-point (¼, ¼, ¼) and 0.01 eV of Gaussian smearing. The meta-GGA r²SCAN and the screened hybrid HSE06 each relaxed all the atoms, at a fixed lattice. The learned potential PET-MAD, which knows no charge, relaxed 74 starts near this site and proposed 29 forms. Rough neutral single points, and then the relaxed states' orbitals, suggested which charges could be stable with the Fermi level between about -1.6 and 1.5 eV on HSE06's scale below. No charge past ±4 was tried, nor past ±2 in a cell that differs from the clean one only by an O atom or an added H. r²SCAN relaxed the likeliest forms, and some that were built by rule, with the charge +1, 0 or −1. In each charge that it held, it also relaxed any new form among the lowest two that another learned potential found from those forms and 32 or more distortions. That search had two rounds, whose starts and forms are counted together, repeats included. The second had more and other distortions, and handed up to twice as many forms to r²SCAN. HSE06 relaxed the lowest of them and further starts, with the charge +1 or −1. Each charge's lowest state was then solved again, in every functional, with a free spin and a search for lower electronic states. A charge counts only if it stays at the defect. Its periodic images are removed by this study's own solution of Komsa and Pasquarello's model, with a Gaussian charge and a fitted dipole between layers of calculated permittivity, lined up at the far atoms. As a check, HSE06 relaxed each state again in a cell of twice the area, without that search. A layer's band edges are calculated apart, in the same functional on a k-mesh, and lined up by the potential at its inner atoms. They are the bulk material's, and lack a thin layer's confinement, though a monolayer's are those of the lone sheet. A crystal's have r²SCAN's shift from spin–orbit coupling, which nothing else has, and a glass's lie in the tails of its bands. No energy has vibrations or temperature.", "known_errors": "Against 10 measured levels of dangling bonds at Si and SiC under SiO₂, HSE06 was 0.58 eV off on average (28% of the gap). That failed our check, as it did no better between like cases than predicting no change. On Si its +1/0 levels were on average 0.31 eV too low (28%), and its 0/−1 levels 0.13 eV too high (12%). On SiC those of a C adatom over a second-layer C, which may not be the measured centre, were 2.01 eV too high (62%). Against 46 measured levels of main-group defects in bulk crystals, placed in the middle of such stacks' channels, HSE06 gave a value for 43, and was 0.13 eV off on average (7% of the gap). That missed our marks, but beat predicting no change between like cases. Against 24 measured levels of transition metals placed likewise, HSE06 was 0.18 eV off on average (13% of the gap). That passed our check. Against 9 measured levels in insulators, which are less surely assigned, HSE06 gave a value for 7, and was 0.54 eV off on average (8% of the insulator's calculated gap), mostly too low. That missed our marks, but beat predicting no change between like cases. Against 36 measured valence offsets at insulators, HSE06 was 0.73 eV off on average (36% of their size), mostly too low. That missed our marks, but beat predicting no change between like cases. HSE06's isotropic hyperfine couplings were a median of 22% from 9 measured ones. That missed our marks, but beat predicting no change between like cases. This stack's HSE06 barrier for holes from GaAs into amorphous Al₂O₃, as a mean over its interfaces, is 1.01 eV (36%) over the median of 3 laboratories' measurements, which span 0.7 eV. This stack's HSE06 barrier for electrons from the valence edge of GaAs into amorphous Al₂O₃, as a mean over its interfaces, is 1.87 eV (54%) under the median of 2 laboratories' measurements. A 4×4 k-mesh moved r²SCAN's formation energies of seven defects by up to 0.03 eV (about 1%) in a stack on Si that is 12 Å wide, and a Si vacancy's by 0.18 eV (about 5%) in one of 11 Å. The search for forms had one round unless the method says two, and it can miss a lower one, above all in a glass. After one round, a harder search put some charge over 0.1 eV lower in r²SCAN in 18 of 70 random defects, by 0.55 eV on average (19% of those formation energies) and up to 1.3. After two, a third round did so in 8 of 50 others, by 0.47 eV on average (23% of those formation energies) and up to 1.0. A state with fewer than two unpaired electrons had our DFT code's light search for lower electronic states, and its standard one lowered none of 180 such states. In 139 defects, VASP's r²SCAN levels on the same structures differed by 0.02 eV on average (0.8% of the first layer's HSE06 gap).", "notes": ["The defect may have further levels in its own layer's wider gap, since a charge whose orbital lies in the bands of GaAs can't be kept on it here.", "In charge −1 it lies 5.8 Å into the amorphous Al₂O₃ from interface 1, the upper As-terminated (001) face of GaAs under Al₂O₃."], "conventions": "Edges, levels and orbitals count from each functional's own valence edge of GaAs, where that layer comes nearest to the defect. A formation energy has the Fermi level there, and exchanges atoms with H₂ molecules. Atoms keep their numbers in the clean stack. The near atoms' places count from the defect's centre, with z across the layers. Each is at its periodic image nearest that, so a bond may cross the cell's edge. An IAO charge is an atom's charge in our DFT code's intrinsic atomic orbitals. A distortion includes any shift of whole layers against each other, which so small a cell can exaggerate.", "band_edges_eV": {"HSE06": {"GaAs": {"valence": 0.0, "conduction": 1.25}, "amorphous Al₂O₃": {"valence": -3.92, "conduction": 1.52}}, "HISS": {"GaAs": {"valence": 0.0, "conduction": 1.62}, "amorphous Al₂O₃": {"valence": -4.51, "conduction": 1.99}}, "TASK": {"GaAs": {"valence": 0.0, "conduction": 1.56}, "amorphous Al₂O₃": {"valence": -3.64, "conduction": 2.47}}, "r²SCAN": {"GaAs": {"valence": 0.0, "conduction": 0.85}, "amorphous Al₂O₃": {"valence": -3.28, "conduction": 1.09}}, "G₀W₀ from HSE06, in the bulk crystal, on HSE06's scale, with no like correction to the defect's levels": {"known_error": "G₀W₀'s edges aren't shown to be better than the hybrids'. It has no vertex terms or vibrations, its gap of Si is 1.41 eV, or 26% over the 1.12 measured at room temperature, and a start from r²SCAN made seven crystals' gaps 6 to 15% narrower.", "GaAs": {"valence": -0.58, "conduction": 0.91}}}, "lowest held charges as the Fermi level rises through the gap of GaAs": {"HSE06": ["+1", "−1"], "HISS": ["+1", "−1"], "TASK": ["+1", "−1"], "r²SCAN": ["+1", "−1"]}, "charge_transition_levels": [{"charges": "+1/−1", "eV": {"HSE06": 0.31, "HISS": 0.48, "TASK": 0.1, "r²SCAN": 0.04}, "against GaAs": {"in the gap": ["HSE06", "HISS", "TASK", "r²SCAN"]}, "in_HSE06": {"both_charges_can_be_the_lowest": true, "mass_weighted_distortion_angstrom_root_u": 11.0, "note": "The two charges differ in their bonds, so the distortion and any relaxation energy include that rebonding, which may have a barrier.", "from the edges of GaAs, eV": {"over_valence": 0.31, "under_conduction": 0.94}, "from the edges of amorphous Al₂O₃, eV": {"over_valence": 4.23, "under_conduction": 1.21}, "eV in a cell of twice the area": 0.29}}], "charge_states": [{"charge": "+1", "formation_energy_eV": {"HSE06": 0.01, "HISS": -0.12, "r²SCAN": 0.29}, "in_HSE06": {"net_spin_moment_mu_B": 0, "atoms": [{"atom": "H243", "bonds_angstrom": {"O136": 0.973}, "iao_charge": 0.4}, {"atom": "Al114", "bonds_angstrom": {"O228": 1.685, "O201": 1.767, "O229": 1.786, "O131": 1.786}, "bond_angles_degrees": [99.5, 101.2, 111.1, 111.3, 114.4, 118.6], "iao_charge": 1.34, "iao_charge_in_the_clean_stack": 1.35}, {"atom": "O136", "bonds_angstrom": {"H243": 0.973, "Al110": 1.803, "Al127": 1.995}, "bond_angles_degrees": [107.9, 113.4, 131.6], "iao_charge": -0.77, "iao_charge_in_the_clean_stack": -0.9}, {"atom": "O131", "bonds_angstrom": {"Al123": 1.777, "Al114": 1.786, "Al171": 1.788}, "bond_angles_degrees": [108.0, 120.3, 126.1], "iao_charge": -0.89, "iao_charge_in_the_clean_stack": -0.89}, {"atom": "Al190", "bonds_angstrom": {"O199": 1.724, "O156": 1.747, "O201": 1.759, "O172": 1.772}, "bond_angles_degrees": [91.5, 105.5, 106.9, 113.3, 116.8, 122.7], "iao_charge": 1.36, "iao_charge_in_the_clean_stack": 1.35}, {"atom": "Al180", "bonds_angstrom": {"O196": 1.908, "O215": 1.925, "O225": 1.93, "O202": 2.201, "As6": 2.466}, "iao_charge": 1.11, "iao_charge_in_the_clean_stack": 1.12}, {"atom": "O194", "bonds_angstrom": {"Al223": 1.676, "Al216": 1.679}, "bond_angles_degrees": [141.7], "iao_charge": -0.95, "iao_charge_in_the_clean_stack": -0.91}, {"atom": "O215", "bonds_angstrom": {"Al117": 1.741, "Al184": 1.838, "Al180": 1.925}, "bond_angles_degrees": [98.5, 101.2, 158.0], "iao_charge": -0.89, "iao_charge_in_the_clean_stack": -0.88}], "new_bonds_angstrom": {"Al114–O131": 1.79, "O136–H243": 0.97}, "broken_bonds_angstrom": {"Al114–O136": 3.07, "O131–Al190": 3.01, "Al180–O194": 2.86, "O215–Al223": 2.61}, "largest_move_of_a_host_atom_angstrom": {"within 5 Å": 1.15, "beyond": 0.4}, "included_correction_for_periodic_images_eV": 0.06, "near_atoms_angstrom": {"H243": [0.0, 0.0, 0.0], "O136": [-0.63, 0.72, -0.2], "O228": [1.82, -0.73, 0.5], "Al110": [-0.71, 1.97, 1.09], "O161": [-1.24, -2.02, -0.34], "O155": [0.27, -0.76, -2.3], "Al127": [-0.83, 0.84, -2.18], "Al114": [2.11, 0.78, 1.19], "O229": [0.67, 1.37, 2.06], "Al195": [-2.71, -0.95, -0.12], "O183": [0.46, 2.24, -2.05], "O166": [-2.44, -0.81, 1.69], "O193": [-2.25, -0.4, -2.1], "O201": [2.31, 2.09, 0.03], "Al206": [-1.13, -1.99, -2.11], "Al124": [-0.22, -3.15, 0.52], "O203": [-0.22, -2.59, 2.17], "O131": [3.69, 0.81, 2.03], "Al190": [3.14, 3.47, 0.73], "Al216": [-2.25, 2.23, 3.79], "Al171": [3.4, 0.5, 3.77], "O199": [2.78, 3.7, 2.4], "Al123": [5.27, 0.44, 1.3], "O172": [2.52, 5.08, 0.32], "O156": [4.78, 3.39, 0.12], "O194": [-2.96, 3.71, 4.13], "O225": [-2.47, 2.15, 6.29], "Al223": [-2.77, 5.36, 3.88], "O196": [-1.16, 4.17, 6.76], "Al184": [-1.24, -5.31, 6.47], "Al180": [-3.03, 3.86, 6.99], "O215": [-3.05, -5.62, 6.45], "O202": [-5.13, 4.3, 6.48], "Al117": [-4.72, -5.43, 5.99], "As6": [-4.13, 3.38, 9.14]}}, "change of HSE06's formation energy in a cell of twice the area, eV": 0.01, "higher_forms_without_the_electronic_search": {"r²SCAN": [{"eV_higher": 0.26, "net_spin_moment_mu_B": 0, "new_bonds_angstrom": {"Al114–O131": 1.79, "Al119–O155": 1.97, "O136–H243": 0.98}, "broken_bonds_angstrom": {"Al114–O136": 3.07, "Al127–O155": 2.8, "O131–Al190": 3.05, "Al180–O194": 2.94, "O193–Al195": 2.63, "O215–Al223": 2.65}}, {"eV_higher": 0.72, "net_spin_moment_mu_B": 0, "new_bonds_angstrom": {"Al114–O131": 1.81, "O136–H243": 0.99}, "broken_bonds_angstrom": {"Al114–O136": 3.19, "O131–Al190": 2.98, "Al180–O194": 2.89, "O193–Al195": 2.61, "O215–Al223": 2.64}}, {"eV_higher": 1.01, "net_spin_moment_mu_B": 0, "new_bonds_angstrom": {"As97–Al127": 2.51, "O136–H243": 0.98}, "broken_bonds_angstrom": {"Al127–O136": 2.92, "Al182–O239": 2.76, "O193–Al195": 3.05}}, {"eV_higher": 1.81, "net_spin_moment_mu_B": 0, "new_bonds_angstrom": {"O166–H243": 0.99}}]}}, {"charge": "−1", "formation_energy_eV": {"HSE06": 0.64, "HISS": 0.84, "r²SCAN": 0.37}, "in_HSE06": {"net_spin_moment_mu_B": 0, "atoms": [{"atom": "H243", "bonds_angstrom": {"Al114": 1.771, "Al226": 1.842}, "bond_angles_degrees": [98.6], "iao_charge": -0.27}, {"atom": "O131", "bonds_angstrom": {"Al123": 1.734, "Al171": 1.741}, "bond_angles_degrees": [117.7], "iao_charge": -0.91, "iao_charge_in_the_clean_stack": -0.89}, {"atom": "Al190", "bonds_angstrom": {"O199": 1.721, "O201": 1.733, "O156": 1.772, "O172": 1.813}, "bond_angles_degrees": [88.1, 101.3, 108.1, 112.6, 119.2, 123.1], "iao_charge": 1.37, "iao_charge_in_the_clean_stack": 1.35}], "new_bonds_angstrom": {"Al114–H243": 1.77, "Al226–H243": 1.84, "O228–Al242": 1.88}, "broken_bonds_angstrom": {"O131–Al190": 2.99}, "largest_move_of_a_host_atom_angstrom": {"within 5 Å": 1.02, "beyond": 0.28}, "included_correction_for_periodic_images_eV": 0.0, "near_atoms_angstrom": {"O136": [-0.39, 0.81, -0.11], "Al114": [1.32, 0.53, 0.62], "H243": [1.2, -0.95, 1.58], "Al127": [-0.79, 0.81, -1.94], "O228": [2.13, -0.66, -0.47], "O155": [0.19, -0.77, -2.28], "O161": [-1.28, -2.05, -0.27], "Al110": [-0.83, 2.0, 1.14], "O229": [0.58, 1.4, 2.08], "Al195": [-2.73, -0.95, -0.08], "O201": [2.15, 2.02, -0.07], "O193": [-2.27, -0.4, -1.97], "Al206": [-1.13, -2.0, -2.04], "O166": [-2.47, -0.77, 1.72], "O183": [0.45, 2.24, -2.14], "Al124": [-0.27, -3.19, 0.59], "Al226": [2.54, -1.92, 0.76], "O203": [-0.38, -2.76, 2.27], "O131": [3.54, 0.55, 1.92], "Al190": [3.05, 3.26, 0.75], "Al171": [3.32, 0.46, 3.64], "O199": [2.8, 3.65, 2.41], "Al123": [5.16, 0.38, 1.31], "O172": [2.49, 4.93, 0.33], "O156": [4.69, 3.26, 0.1]}}, "change of HSE06's formation energy in a cell of twice the area, eV": -0.04, "higher_forms_without_the_electronic_search": {"HSE06": [{"eV_higher": 0.04, "net_spin_moment_mu_B": 0, "new_bonds_angstrom": {"Al114–H243": 1.75, "Al226–H243": 1.88, "O228–Al242": 1.89}}], "r²SCAN": [{"eV_higher": 0.03, "net_spin_moment_mu_B": 0, "new_bonds_angstrom": {"Al114–H243": 1.75, "Al226–H243": 1.87, "O228–Al242": 1.89}}, {"eV_higher": 0.44, "net_spin_moment_mu_B": 0, "new_bonds_angstrom": {"Al174–H243": 1.71}, "broken_bonds_angstrom": {"Al174–O203": 2.67}}, {"eV_higher": 0.58, "net_spin_moment_mu_B": 0, "new_bonds_angstrom": {"Al110–H243": 1.64, "O122–Al178": 1.86, "Al182–H243": 1.69}, "broken_bonds_angstrom": {"O122–Al182": 3.76}}, {"eV_higher": 0.87, "net_spin_moment_mu_B": 0, "new_bonds_angstrom": {"Al141–H243": 1.7, "Al159–O166": 2.03, "Al231–H243": 1.76}, "broken_bonds_angstrom": {"O138–Al231": 2.44}}]}}], "charges_tried_and_not_held": {"r²SCAN": {"0": "the charge or a change of bonds went elsewhere in the stack"}}, "agreement_of_the_functionals": {"formation_energies_of_one_sign": "1 of 2"}, "run_times": ["r²SCAN relaxation in our DFT code (242 atoms): 146 s on 16 vCPUs (AMD EPYC).", "search of the defect's forms with the learned potential PET-MAD, 2 runs (243 atoms): 351 to 397 s each on 16 vCPUs (Intel Xeon).", "r²SCAN single point with a search for lower states in our DFT code (242 atoms): 100 s on 32 vCPUs (AMD EPYC).", "r²SCAN rough single points on the proposed forms in our DFT code, 8 runs (243 atoms): 123 to 264 s each on 16 vCPUs (AMD EPYC 9755, Intel Xeon 6975P-C).", "r²SCAN relaxation in our DFT code, 27 runs (242 to 243 atoms): 13 to 26 s each on one H100.", "relaxations with a learned potential, and not DFT, 4 runs (243 atoms): 10 to 16 s each on one shared H100.", "r²SCAN single point with a search for lower states in our DFT code, 2 runs (243 atoms): 14 s each on one H100.", "HSE06 relaxation in our DFT code, 2 runs (242 to 484 atoms): 32 to 51 s each on one H200.", "HSE06 single point with a search for lower states in our DFT code (242 atoms): 48 s on one H200.", "HSE06 relaxation in our DFT code, 5 runs (243 to 485 atoms): 20 to 69 s each on one H100.", "HSE06 single point with a search for lower states in our DFT code, 2 runs (243 atoms): 47 to 57 s each on one H100.", "HISS single point with a search for lower states in our DFT code, 2 runs (243 atoms): 62 to 63 s each on one H100.", "HISS single point with a search for lower states in our DFT code (242 atoms): 74 s on one H200.", "TASK single point with a search for lower states in our DFT code, 2 runs (243 atoms): 14 to 15 s each on one H100.", "TASK single point with a search for lower states in our DFT code (242 atoms): 99 s on 32 vCPUs (AMD EPYC)."]}